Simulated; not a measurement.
{"fragment": "cyclo[C(CHCH)CHCHCHCH]", "formula": "C7H6", "face": "Ru(10-11)", "about": "Part of a network of reactions for the thermal atomic layer deposition of Ru on itself. The slab was cut from the crystal at rev-vdW-DF2's lattice (a = 2.711, c = 4.276 Å), and is 6.5 Å thick, with its lowest 50% of atoms held. In rev-vdW-DF2 its surface energy is 10% above that of the lowest face that was tried, (0001). In rev-vdW-DF2's tests of this slab with Cl, CO and an adatom, a finer k-mesh than the energies' moved an energy of adsorption by up to 0.02 eV (1.0%), a wider cell (where the site was the same) by 0.008 eV (0.4%), and more held layers by 0.09 eV (4.8%), where the percentages are of those energies' mean size.", "method": "Plane-wave PAW DFT. rev-vdW-DF2 made the structures and vibrations, from starts that learned potentials proposed, and r²SCAN+rVV10, optB88-vdW and RPBE are single points on those structures. optB88-vdW is close kin to rev-vdW-DF2, so their agreement shows little, and RPBE has no dispersion, so it binds large fragments too weakly. A star marks what is adsorbed. Each fragment is alone in its cell on a clean face, where a film that grows is crowded and rough. Energies are electronic, with no zero-point energy unless they say so. The slab is Ru56, with its lowest 28 atoms held, in a cell of 0.93 nm² by 22.5 Å, with a dipole correction. Its k-mesh is 2×2 shifted for structures and 3×3 for energies, which are extrapolated from a Gaussian smearing of 0.2 eV. Each energy had a search for lower electronic states. rev-vdW-DF2's also tested for a magnet, and the other methods have spin only where it found one. Free molecules and solids were relaxed in rev-vdW-DF2 too, in cells and meshes of their own, and each method has one cutoff for them and the slab. Atoms count as bonded within 1.22 times the sum of their covalent radii plus 0.1 Å, and hollows of different stacking aren't told apart. Wavenumbers are with the slab held still, so by the reduced mass the stretch of a bond to one of its atoms is too low, by up to about half where that atom is much the lighter.", "search": "The learned potential PET-MAD relaxed 112 starts, which were made by docking it at random sites. It then tried 96 changes to the lowest. Another learned potential relaxed 144 more starts. DFT relaxed 5 of the proposed structures.", "known_errors": ["Against 9 binding energies of H, O and small molecules on Ru, Rh and Ir, derived from measurements, the mean absolute error was 0.33 eV (29% of the mean size) in rev-vdW-DF2, 0.49 (43%) in r²SCAN+rVV10, 0.33 (29%) in optB88-vdW and 0.29 (25%) in RPBE. In rev-vdW-DF2, all of them were too strong. RPBE's error is mostly that of NH₃ and two alkanes, which it binds too weakly or not at all. In rev-vdW-DF2, 7 differences between them of over 0.2 eV (0.61 on average) were 25% off, and 100% had the right sign. So rev-vdW-DF2 missed our pass mark (0.2 eV and 25%, with differences under 50% off and 85% right in sign). Trends between faces are barely tested. No measured case had a halogen, a precursor or a large ligand, or was on Mo or a compound.", "A random 75 early fragments were searched again, about three times as hard and from another seed. In rev-vdW-DF2 that found a state over 0.1 eV lower (3% of a mean formation energy) in 6 of them, by at most 0.8 eV. The larger ones among them had had about 50 to 65 starts on PET-MAD, where later ones have 112."], "first_starts_that_became_something_else_on_PET-MAD": {"cyclo[C(CHCH)CCHCHCH]* + H*": 6, "cyclo[C(CCH)CHCHCHCH]* + H*": 5, "cyclo[C(CHCH)CHCCHCH]* + H*": 5, "cyclo[C(CHCH)CH(C)CH(CH)]* + H*": 1, "others": 2}, "formation_energy_eV": {"reaction": "7 CH4(g) → cyclo[C(CHCH)CHCHCHCH]* + 11 H2(g)", "rev-vdW-DF2": 4.93, "r²SCAN+rVV10": 5.6, "optB88-vdW": 5.14, "RPBE": 7.69, "range": "2.76 eV, 47% of their mean size (0.67 eV without RPBE)", "signs": "agree"}, "in_rev-vdW-DF2": {"bonded": "C to 3 Ru; C to 1 Ru (×6)", "bonds_to_the_slab_Å": {"C1–Ru(s)": [2.05, 2.19, 2.41], "C3–Ru(s)": [2.17], "C5–Ru(s)": [2.44], "C6–Ru(s)": [2.14], "C8–Ru(s)": [2.35], "C10–Ru(s)": [2.29], "C12–Ru(s)": [2.16]}, "own_bonds_Å": {"C1–C3": 1.44, "C3–C5": 1.46, "C5–C6": 1.45, "C6–C8": 1.46, "C8–C10": 1.43, "C5–C12": 1.48, "C10–C12": 1.48}, "bader_charge_e": -0.76, "bader_charges_e": {"C1": -0.38, "C3": -0.1, "C5": -0.07, "C6": -0.13, "C8": -0.11, "C10": -0.12, "C12": -0.13}, "work_function_eV": {"clean": 5.2, "with_it": 4.29}, "d_band_centre_of_the_bonded_atoms_when_clean_eV": -1.38, "largest_move_of_a_slab_atom_Å": 0.11, "wavenumbers_cm-1": "98 102 179 264 290 342 371 447 464 488 576 594 660 693 725 736 754 774 830 849 870 950 962 1026 1033 1104 1157 1187 1243 1288 1312 1344 1389 2655 2973 3027 3092 3098 3113", "poses_and_their_eV_above_it_on_the_structures_mesh": [["C to 3 Ru; C to 1 Ru (×6)", 0.0], ["C to 2 Ru (×3); C to 1 Ru (×4)", 0.01], ["C to 2 Ru; C to 1 Ru (×6)", 0.06], ["C to 2 Ru (×5); C to 1 Ru (×2)", 0.09]], "structure_Å": "C1 0.00 0.00 1.42; H2 -0.48 -0.92 1.86; C3 -0.59 1.23 1.90; H4 -1.54 1.17 2.45; C5 0.10 2.51 1.94; C6 1.51 2.75 2.13; H7 2.19 2.02 2.57; C8 1.71 4.20 2.19; H9 2.62 4.65 2.58; C10 0.44 4.86 2.09; H11 0.22 5.83 2.53; C12 -0.59 3.82 1.89; H13 -1.59 3.93 2.31; Ru(s) -0.78 1.17 -0.26; Ru(s) -0.76 -1.58 -0.23; Ru(s) 1.52 -0.20 0.05; Ru(s) 1.59 2.54 0.00; Ru(s) 1.49 5.26 0.10; Ru(s) -0.78 3.89 -0.26"}, "run_times": ["a search for a fragment's poses with the learned potential PET-MAD (69 atoms): 400 s on 16 vCPUs (AMD EPYC).", "relaxations with a learned potential, and not DFT (69 atoms): 13 s on one shared H100.", "rev-vdW-DF2 relaxation of a slab, 6 runs (56 to 69 atoms): 27 to 126 s each on 16 vCPUs (AMD EPYC, Intel Xeon).", "rev-vdW-DF2 single point on a slab, with a search for lower electronic states, 4 runs (56 to 69 atoms): 19 to 290 s each on 16 vCPUs (AMD EPYC).", "r²SCAN+rVV10 single point on a slab, with a search for lower electronic states, 2 runs (56 to 69 atoms): 134 to 137 s each on 16 vCPUs (AMD EPYC).", "optB88-vdW single point on a slab, with a search for lower electronic states, 2 runs (56 to 69 atoms): 38 to 45 s each on 16 vCPUs (AMD EPYC).", "RPBE single point on a slab, with a search for lower electronic states, 2 runs (56 to 69 atoms): 38 to 65 s each on 16 vCPUs (AMD EPYC, Intel Xeon).", "rev-vdW-DF2 force constants of an adsorbate by finite differences in the DFT code, 3 runs (69 atoms): 300 to 365 s each on 16 vCPUs (AMD EPYC, Intel Xeon)."]}